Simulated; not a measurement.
{"formula": "Ti4Co2Ga5", "space_group": "P2/m", "property": "orbital make-up of the electronic states", "method": {"name": "r²SCAN, with Löwdin's projections of the states", "program": "our DFT code", "known_error": "In our tests on 61 crystals, our DFT code and VASP agreed within 0.05 eV on a centre and 1 point on a share nine times in ten, but another choice of orbitals often changes a share by 10 to 60% of itself, and typically moves a centre by 0.1 eV, or by 0.3 for an early metal's d and 0.7 for a metal's p."}, "notes": ["Our DFT code projects the states on free atoms' orbitals, made orthogonal by Löwdin's method, and our own script averages over energy, so counts and shares are approximate.", "A shell's centre is the mean energy of the middle 80% of its filled states, over all its element's atoms, and its marks are the means around their 10% and 90% points. Its count includes its share of the bonds, so a formally empty shell has one too.", "Energies are from the Fermi level, and states are counted down to −12 eV, or −17 for Ti 3d, Ga 4s and Ga 4p. A shell may have gaps between its marks, so its centre is a mean and needn't be a level. Weight in a distant band can pull a mark far out, and the centre too.", "Densities of states are of both spins, and are converged to about 5%, except beside narrow peaks and in dips. Those at the Fermi level are averaged over about 0.1 eV, so beside a steep edge they take in its tail.", "The rest of the states lies in shells that aren't named, such as most elements' outer s, or in no orbital, as between the atoms. Most metals' empty p shells aren't projected on, so their neighbours' counts and shares take in part of that weight.", "The remaining notes are on the crystal's structure and ground state.", "r²SCAN puts the magnetic metals Cr, Fe and Co too low in energy beside many of their compounds, so one that has been made can seem unstable, most of all where that element is among its competing phases.", "r²SCAN can give a metal moments that are too large, or that the real one lacks, and can choose the wrong order."], "structure": {"cell": {"a": 6.665, "b": 2.948, "c": 8.34, "beta": 94.5}, "sites": [["Ti", "2m", 0.2758, 0, 0.5597], ["Ti", "2m", 0.3219, 0, 0.1372], ["Co", "2n", 0.4246, 0.5, 0.3597], ["Ga", "1b", 0, 0.5, 0], ["Ga", "2n", 0.046, 0.5, 0.3217], ["Ga", "2n", 0.3309, 0.5, 0.8515]], "relaxed_in": "r²SCAN", "starting_structure": "a calculated one from the Open Quantum Materials Database"}, "values": {"filled_shells": {"Ti 3d": {"electrons_per_atom": 2.9, "centre_eV": -1.96, "lower_mark_eV": -4.7, "upper_mark_eV": -0.4}, "Co 3d": {"electrons_per_atom": 7.8, "centre_eV": -2.34, "lower_mark_eV": -3.7, "upper_mark_eV": -1.1}, "Ga 4s": {"electrons_per_atom": 1.1, "centre_eV": -6.71, "lower_mark_eV": -9.7, "upper_mark_eV": -2.7}, "Ga 4p": {"electrons_per_atom": 2.3, "centre_eV": -3.32, "lower_mark_eV": -7.8, "upper_mark_eV": -0.7}}, "states_at_the_fermi_level_per_eV_per_atom": 0.37, "mean_states_per_eV_per_atom_in_ranges_from_the_fermi_level": {"−1.5 to 0 eV": 0.71, "−0.3 to 0 eV": 0.5, "0 to 0.3 eV": 0.4, "0 to 1.5 eV": 0.71}, "shares_at_the_fermi_level_percent": {"Ti 3d": 58, "Ga 4p": 19, "Co 3d": 16, "Ga 4s": 2, "the rest": 5}, "states_at_the_fermi_level_per_eV_per_atom_of_its_element": {"Ti 3d": 0.59, "Co 3d": 0.33, "Ga 4s": 0.016, "Ga 4p": 0.15}}, "ground_state": {"method": "r²SCAN", "program": "our DFT code", "energy_above_hull_meV_per_atom": 63, "magnetic_order": "antiferromagnetic"}, "notes_on_the_results": {"notes": ["Within 1.5 eV of the Fermi level the density of states, per eV and atom and averaged over about 0.1 eV, is highest (1.46) at the upper end of that range. Within 1.5 eV of the Fermi level it is lowest (0.37) at the Fermi level."]}, "run_times": {"this_property": ["Our DFT code, r²SCAN single point with density of states (22 atoms, 192 k-points, 924-point k-mesh for the density of states, spin-polarised): 5.5 min on 16 vCPUs (AMD EPYC)."]}}